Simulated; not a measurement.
{"formula": "La5Ga2Te", "space_group": "I4/mcm", "property": "Bader charges", "method": {"name": "r²SCAN, with Bader's analysis of the density", "program": "our DFT code", "known_error": "In our tests on over 100 crystals, our DFT code's and VASP's mean charges of an element differed by 0.01 e in the median, and by about 0.3 e at most, in perchlorates, where our DFT code's match a calculation with all the electrons."}, "notes": ["Sites are numbered by element in the order of the structure's list, and are given only where an element's atoms differ by 0.05 e or more.", "A Bader charge is not an oxidation state: in a salt it's usually smaller, and in an alloy it also counts how the atoms share the space.", "Our own script averages the atoms' charges, and gives any maximum of the density on a bond between two like atoms of a non-metal or metalloid to those atoms.", "Electrons between the atoms, as in an electride, count as an atom's unless the density has a maximum there.", "The values leave out spin–orbit coupling."], "caution": "The crystal's structure or ground state is in some doubt; see the notes after the results.", "structure": {"cell": {"a": 8.637, "c": 13.355}, "sites": [["La", "4c", 0, 0, 0], ["La", "16l", 0.151, 0.651, 0.1419], ["Ga", "8h", 0.349, 0.849, 0], ["Te", "4a", 0, 0, 0.25]], "relaxed_in": "r²SCAN", "starting_structure": "a calculated one from the Alexandria database"}, "values": {"mean_charges_e": {"La": 1.0, "Ga": -1.74, "Te": -1.53}, "charges_of_unlike_sites_e": {"La1": 1.17, "La2": 0.96}, "mean_basin_volumes_Å3": {"La": 28.3, "Ga": 32.8, "Te": 42.0}}, "ground_state": {"method": "r²SCAN", "program": "our DFT code", "energy_above_hull_meV_per_atom": 36, "magnetic_order": "ferromagnetic"}, "notes_on_the_results": {"notes": ["The remaining notes are on the crystal's structure and ground state.", "DFT often gives a metal weak moments that the real one lacks, so this one's may not be real."]}, "run_times": {"this_property": ["Our DFT code, r²SCAN single point with Bader charges (16 atoms, 200 k-points, spin-polarised): 42 s on 16 vCPUs (AMD EPYC)."]}}